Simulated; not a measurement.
{"fragment": "CH3O", "formula": "CH3O", "face": "β-Mo₂N(001)", "about": "Part of a network of reactions for the thermal atomic layer deposition of Mo2N on itself. The slab was cut from the crystal at rev-vdW-DF2's lattice (a = 4.244, c = 7.987 Å), and is 10.3 Å thick, with its lowest 67% of atoms held and Mo and N outermost. In rev-vdW-DF2 it had the lowest surface energy of 12 endings with the film's own formula, of 8 low-index faces that aren't polar, each in its smallest cell. In rev-vdW-DF2's tests of this slab with Cl, CO and an adatom, a finer k-mesh than the energies' moved an energy of adsorption by up to 0.03 eV (1.3%), a wider cell (where the site was the same) by 0.01 eV (0.4%), and more held layers by 0.01 eV (0.6%), where the percentages are of those energies' mean size. In rev-vdW-DF2 3.5% of the bulk crystal's phonon modes are imaginary, down to 125i cm⁻¹, so it may distort, though this slab didn't. By that functional's static energies this ending would take up more N wherever the film is stable, so a lone fragment here binds to a face that would probably be partly covered. Vibrations are taken on a rigid slab, so by the reduced mass the stretch of a bond to one of its N, other than H's, can be a quarter or more too low. The film is taken to be this form of the crystal, though it may grow in another, or be amorphous.", "method": "Plane-wave PAW DFT. rev-vdW-DF2 made the structures and vibrations, from starts that learned potentials proposed, and r²SCAN+rVV10, optB88-vdW and RPBE are single points on those structures. optB88-vdW is close kin to rev-vdW-DF2, so their agreement shows little, and RPBE has no dispersion, so it binds large fragments too weakly. A star marks what is adsorbed. Each fragment is alone in its cell on a clean face, where a film that grows is crowded and rough. Energies are electronic, with no zero-point energy unless they say so. The slab is Mo72N36, with its lowest 72 atoms held, in a cell of 1.08 nm² by 27.5 Å, with a dipole correction. Its k-mesh is 2×2 shifted for structures and 3×3 shifted for energies, which are extrapolated from a Gaussian smearing of 0.2 eV. Each energy had a search for lower electronic states. rev-vdW-DF2's also tested for a magnet, and the other methods have spin only where it found one. Free molecules and solids were relaxed in rev-vdW-DF2 too, in cells and meshes of their own, and each method has one cutoff for them and the slab. Atoms count as bonded within 1.22 times the sum of their covalent radii plus 0.1 Å, and hollows of different stacking aren't told apart. Wavenumbers are with the slab held still, so by the reduced mass the stretch of a bond to one of its atoms is too low, by up to about half where that atom is much the lighter.", "search": "The learned potential PET-MAD relaxed 40 starts, which were made by docking it at random sites. It then tried 16 changes to the lowest. Another learned potential relaxed 96 more starts. DFT relaxed 5 of the proposed structures.", "known_errors": ["Against 9 binding energies of H, O and small molecules on Ru, Rh and Ir, derived from measurements, the mean absolute error was 0.33 eV (29% of the mean size) in rev-vdW-DF2, 0.49 (43%) in r²SCAN+rVV10, 0.33 (29%) in optB88-vdW and 0.29 (25%) in RPBE. In rev-vdW-DF2, all of them were too strong. RPBE's error is mostly that of NH₃ and two alkanes, which it binds too weakly or not at all. In rev-vdW-DF2, 7 differences between them of over 0.2 eV (0.61 on average) were 25% off, and 100% had the right sign. So rev-vdW-DF2 missed our pass mark (0.2 eV and 25%, with differences under 50% off and 85% right in sign). Trends between faces are barely tested. No measured case had a halogen, a precursor or a large ligand, or was on Mo or a compound.", "A random 75 early fragments were searched again, about three times as hard and from another seed. In rev-vdW-DF2 that found a state over 0.1 eV lower (3% of a mean formation energy) in 6 of them, by at most 0.8 eV. The larger ones among them had had about 50 to 65 starts on PET-MAD, where later ones have 112."], "formation_energy_eV": {"reaction": "CH4(g) + H2O(g) → CH3O* + 1.5 H2(g)", "rev-vdW-DF2": -0.05, "r²SCAN+rVV10": -0.09, "optB88-vdW": -0.16, "RPBE": 0.66, "range": "0.82 eV, 342% of their mean size (0.11 eV without RPBE)", "signs": "differ, but only by RPBE's"}, "in_rev-vdW-DF2": {"bonded": "O to 1 Mo", "bonds_to_the_slab_Å": {"O5–Mo(s)": [1.95]}, "own_bonds_Å": {"C1–H2": 1.11, "C1–H3": 1.13, "C1–H4": 1.1, "C1–O5": 1.39}, "bader_charge_e": -0.55, "bader_charges_e": {"C1": 0.56, "H2": 0.01, "H3": -0.07, "H4": 0.02, "O5": -1.07}, "work_function_eV": {"clean": 4.15, "with_it": 4.07}, "d_band_centre_of_the_bonded_atoms_when_clean_eV": -0.35, "largest_move_of_a_slab_atom_Å": 0.12, "wavenumbers_cm-1": "57 118 158 195 267 461 1032 1098 1131 1368 1403 1421 2593 2900 2952", "poses_and_their_eV_above_it_on_the_structures_mesh": [["O to 1 Mo", 0.0], ["O to 2 Mo", 0.04], ["O to 2 Mo", 0.05]], "structure_Å": "C1 0.00 0.00 2.52; H2 -0.08 -1.09 2.71; H3 -0.95 0.31 2.00; H4 0.02 0.54 3.49; O5 1.13 0.32 1.77; Mo(s) 1.31 0.09 -0.16"}, "run_times": ["a search for a fragment's poses with the learned potential PET-MAD (113 atoms): 725 s on 16 vCPUs (Intel Xeon).", "relaxations with a learned potential, and not DFT (113 atoms): 13 s on one shared H100.", "rev-vdW-DF2 relaxation of a slab, 6 runs (108 to 113 atoms): 56 to 892 s each on 16 vCPUs (AMD EPYC, Intel Xeon).", "rev-vdW-DF2 single point on a slab, with a search for lower electronic states, 4 runs (108 to 113 atoms): 31 to 1,894 s each on 16 vCPUs (AMD EPYC, Intel Xeon).", "r²SCAN+rVV10 single point on a slab, with a search for lower electronic states, 2 runs (108 to 113 atoms): 227 to 334 s each on 16 vCPUs (AMD EPYC, Intel Xeon).", "optB88-vdW single point on a slab, with a search for lower electronic states, 2 runs (108 to 113 atoms): 95 to 166 s each on 16 vCPUs (Intel Xeon).", "RPBE single point on a slab, with a search for lower electronic states, 2 runs (108 to 113 atoms): 88 to 122 s each on 16 vCPUs (AMD EPYC, Intel Xeon).", "rev-vdW-DF2 force constants of an adsorbate by finite differences in the DFT code (113 atoms): 737 s on 16 vCPUs (AMD EPYC)."]}